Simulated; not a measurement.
{"formula": "CaAlSiO4F", "space_group": "C2/c", "property": "Seebeck coefficient against doping and temperature", "of": {"carriers": "holes"}, "method": {"name": "Boltzmann equation at a constant relaxation time, on r²SCAN's bands with spin–orbit coupling", "program": "The DFT code and BoltzTraP2 26.3.1"}, "notes": ["BoltzTraP2 interpolated the bands from 164 k-points that symmetry leaves distinct, and misses further points near the edges by about 1 meV.", "Each mass is that of one parabolic band with as many holes and the same conductivity or Seebeck coefficient.", "The values without an axis are for grains of all orientations side by side. In so low a symmetry the axes are the conductivity's principal ones, which are found anew at each doping and temperature.", "While one sign of carrier conducts, the coefficient depends on how the relaxation time changes with energy, and not on its length. The second set of values has scattering in proportion to the density of states, which in doped crystals missed measurements by more, nearly always falling short, and sometimes had the wrong sign.", "Doping only moves the Fermi level in the static crystal's bands, which is crude at 10²¹ per cm³. Phonon drag and polarons are left out, and whether the crystal can be so doped or so heated isn't calculated.", "The remaining notes are on the crystal's structure and ground state.", "The gap in r²SCAN is typically 20 to 30% too narrow, by our tests."], "caution": "Some of these results are doubtful; see the notes after them.", "values": {"net_doping_per_cm3": [1e+18, 1e+19, 1e+20, 1e+21], "seebeck_coefficient_microvolt_per_K": {"300 K": [668, 470, 278, 125], "600 K": [783, 585, 388, 204], "900 K": [838, 640, 442, 249]}, "seebeck_coefficient_with_scattering_by_density_of_states_microvolt_per_K": {"300 K": [589, 391, 199, 43], "600 K": [700, 502, 306, 128], "900 K": [769, 571, 374, 187]}, "seebeck_coefficient_by_axis_microvolt_per_K": {"best conducting": {"300 K": [674, 477, 285, 135], "600 K": [790, 592, 395, 208], "900 K": [835, 637, 439, 244]}, "second": {"300 K": [658, 460, 268, 112], "600 K": [779, 581, 384, 204], "900 K": [851, 653, 456, 266]}, "third": {"300 K": [655, 457, 263, 95], "600 K": [758, 560, 363, 181], "900 K": [828, 630, 433, 244]}}, "conductivity_over_relaxation_time_1e18_per_ohm_m_s": {"300 K": [0.0074, 0.074, 0.72, 5.7], "600 K": [0.005, 0.05, 0.49, 4.4], "900 K": [0.0039, 0.039, 0.39, 3.6]}, "conductivity_over_relaxation_time_by_axis_1e18_per_ohm_m_s": {"best conducting": {"300 K": [0.013, 0.13, 1.3, 11], "600 K": [0.0098, 0.098, 0.97, 8.9], "900 K": [0.0077, 0.077, 0.76, 7.2]}, "second": {"300 K": [0.005, 0.05, 0.48, 3.6], "600 K": [0.0031, 0.031, 0.31, 2.7], "900 K": [0.0025, 0.025, 0.25, 2.3]}, "third": {"300 K": [0.0037, 0.037, 0.36, 2.5], "600 K": [0.0021, 0.021, 0.21, 1.7], "900 K": [0.0015, 0.015, 0.15, 1.4]}}, "fermi_level_below_the_valence_band_top_eV": {"300 K": [-0.14, -0.08, -0.01, 0.07], "600 K": [-0.34, -0.23, -0.1, 0.03], "900 K": [-0.58, -0.4, -0.22, -0.03]}, "conductivity_mass_in_electron_masses": {"300 K": [3.8, 3.8, 3.9, 4.9], "600 K": [5.6, 5.6, 5.7, 6.4], "900 K": [7.2, 7.2, 7.3, 7.8]}, "seebeck_mass_in_electron_masses": {"300 K": [3.9, 3.9, 3.9, 4.7], "600 K": [4.7, 4.7, 4.8, 5.0], "900 K": [4.8, 4.8, 4.8, 4.8]}, "highest_power_factor_over_relaxation_time_1e10_W_per_m_K2_s": {"300 K": 8.9, "600 K": 18, "900 K": 22}, "doping_at_that_power_factor_per_cm3": {"300 K": 1e+21, "600 K": 1e+21, "900 K": 1e+21}, "seebeck_coefficient_at_that_power_factor_microvolt_per_K": {"300 K": 125, "600 K": 204, "900 K": 249}, "gap_of_these_bands_eV": 6.18}, "structure": {"cell": {"a": 6.445, "b": 8.503, "c": 6.923, "beta": 114.81}, "sites": [["Ca", "4e", 0, 0.3356, 0.25], ["Al", "4a", 0, 0, 0], ["Si", "4e", 0, 0.6855, 0.25], ["O", "8f", 0.0981, 0.2054, 0.6113], ["O", "8f", 0.196, 0.4345, 0.9075], ["F", "4e", 0, 0.0676, 0.25]], "relaxed_in": "r²SCAN", "starting_structure": "a measured one from the Crystallography Open Database"}, "ground_state": {"method": "r²SCAN", "program": "dft", "energy_above_hull_meV_per_atom": 0, "magnetic_order": "none"}, "notes_on_the_results": {"notes": ["The bands have a gap of 6.18 eV, against a gap of 6.18 eV without spin–orbit coupling.", "Within 0.3 eV of their top, the valence bands have maxima at Γ (one valley) and at Γ (one valley, 0.17 eV lower).", "The highest power factor is sought among the dopings of 10¹⁷ to 10²¹ per cm³ that give the coefficient the carriers' own sign, and leave the Fermi level within 0.5 eV of the gap. At 300, 600 and 900 K it is still rising at one of those limits."], "on_the_method": {"known_error": "In our only tests with gaps over 1 eV in r²SCAN, on three oxides and TiCoSb, whose gaps reach 2.2 eV, it fell short of all 14 measured coefficients, typically by a third."}}, "run_times": {"this_property": ["r²SCAN+SOC single point with band energies, 3 runs (16 atoms, 63 k-points): from 15 s (bands at 40 k-points) to 22 s (bands at 76 k-points) on 16 vCPUs (AMD EPYC), summing to 57 s.", "BoltzTraP2, band interpolation and Boltzmann transport (16 atoms, 9 bands, 164 irreducible k-points): 7 s on 4 vCPUs (AMD EPYC).", "BoltzTraP2, band interpolation and search for valleys (16 atoms, 9 bands, 164 irreducible k-points): 3 s on 4 vCPUs (AMD EPYC).", "Together these used 16 vCPU-minutes."]}}